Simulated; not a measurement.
{"formula": "SrGeO4H2", "space_group": "I-42d", "property": "band gap", "method": {"name": "HSE06, without phonons or spin–orbit coupling, but for the values that name the coupling", "program": "dft"}, "notes": ["HSE06's band edges were sought on its k-mesh, at points where the ground state's bands lie at or near their edges, and where its own levels pointed to a narrower gap. So a place that symmetry doesn't fix is usually taken from those bands, and is only rough.", "Coordinates of k are in the reciprocal axes of the conventional cell.", "The remaining notes are on the crystal's structure and ground state.", "A real form can lie above another if it is made at high pressure or temperature. DFT can also misrank two forms, as r²SCAN puts rutile above anatase, and hcp Co above bcc."], "caution": "The crystal's structure or ground state is in some doubt; see the notes after the results.", "structure": {"cell": {"a": 7.329, "c": 6.723}, "sites": [["Sr", "4a", 0, 0, 0], ["Ge", "4b", 0, 0, 0.5], ["O", "16e", 0.0871, 0.172, 0.3438], ["H", "8d", 0.6747, 0.25, 0.125]], "relaxed_in": "r²SCAN", "starting_structure": "a calculated one from the Materials Project"}, "values": {"band_gap_eV": 6.17, "gap_type": "indirect", "valence_top_at": "near k = (0.46, 0, 0.02)", "conduction_bottom_at": "Γ", "least_direct_gap_eV": 6.25, "least_direct_gap_at": "Γ", "band_gap_with_spin_orbit_eV": 6.17}, "ground_state": {"method": "r²SCAN", "program": "dft", "energy_above_hull_meV_per_atom": 16, "band_gap_eV": 4.98, "magnetic_order": "none"}, "notes_on_the_results": {"notes": ["Spin–orbit coupling doesn't change the gap in r²SCAN on this structure, and so is taken not to change HSE06's.", "The remaining notes are on the crystal's structure and ground state.", "The crystal lies 16 meV per atom above another structure of this formula, one from our own calculations in space group Cc."], "on_the_method": {"known_error": "In our tests on 19 crystals other than halides to which it gave over 6 eV, HSE06 missed the measured gap, mostly an edge of absorption, by 0.65 eV on average, and was usually too narrow."}}, "run_times": {"this_property": ["HSE06 single point with band energies (16 atoms, 3×3×3 k-mesh, bands at 5 k-points): 19 s on 16 vCPUs (AMD EPYC).", "r²SCAN+SOC single point with band energies (16 atoms, 4×4×4 k-mesh, with a search for the band edges over many further k-points): 23 s on 16 vCPUs (AMD EPYC).", "Together these used 11 vCPU-minutes.", "Of these, the runs added for a study of the band edges with spin–orbit coupling (methods run: r²SCAN+SOC) used 6.1 vCPU-minutes.", "A calculation may also rest on runs that weren't added for it."]}}